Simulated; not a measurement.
{"formula": "Ba3SrAs2N", "space_group": "Immm", "property": "electric field gradients and quadrupole couplings", "method": {"name": "r²SCAN+rVV10", "program": "dft", "known_error": "In our tests on 74 crystals, none a known magnet or with a U, 83 quadrupole couplings lay typically 10% from the measured ones, but small ones can be far off, and in four salts with nearly degenerate d orbitals Fe's Mössbauer splittings were mostly 1.6 to 3 times too large."}, "notes": ["The gradients are for atoms at rest. Vzz is the tensor's principal value of largest size. A coupling is the size of eQVzz/h, for the isotope's tabulated quadrupole moment Q (Stone, IAEA, INDC(NDS)-0833, 2021). A site's number counts its element's sites in the structure's order."], "caution": "Some of these results are doubtful; see the notes after them.", "structure": {"cell": {"a": 4.939, "b": 5.127, "c": 17.211}, "sites": [["Ba", "2a", 0, 0, 0], ["Ba", "4j", 0.5, 0, 0.172], ["Sr", "2c", 0.5, 0.5, 0], ["As", "4j", 0.5, 0, 0.366], ["N", "2b", 0, 0.5, 0.5]], "relaxed_in": "r²SCAN+rVV10", "starting_structure": "a calculated one from the Alexandria database"}, "values": {"sites": {"Ba1": {"Vzz_1e21_V_per_m2": 2.15, "asymmetry": 0.89, "isotope": "137Ba", "quadrupole_coupling_size_MHz": 12.3, "highest_NQR_line_MHz": 6.88}, "Ba2": {"Vzz_1e21_V_per_m2": -8.46, "asymmetry": 0.29, "isotope": "137Ba", "quadrupole_coupling_size_MHz": 48.3, "highest_NQR_line_MHz": 24.5}, "Sr": {"Vzz_1e21_V_per_m2": -15.1, "asymmetry": 0.16, "isotope": "87Sr", "quadrupole_coupling_size_MHz": 112, "highest_NQR_line_MHz": 18.6}, "As": {"Vzz_1e21_V_per_m2": -2.89, "asymmetry": 0.01, "Vzz_axis": "along c (towards a neighbouring Ba)", "isotope": "75As", "quadrupole_coupling_size_MHz": 21.7, "highest_NQR_line_MHz": 10.9}, "N": {"Vzz_1e21_V_per_m2": 5.85, "asymmetry": 0.54, "isotope": "14N", "quadrupole_coupling_size_MHz": 2.89, "highest_NQR_line_MHz": 2.56}}}, "ground_state": {"method": "r²SCAN+rVV10", "program": "dft", "energy_above_hull_meV_per_atom": 70, "magnetic_order": "antiferromagnetic", "kind_of_order_is_decided_in_this_method": false}, "notes_on_the_results": {"notes": ["At As, a coarser mesh of k-points changes the gradient by 11%.", "By Löwdin's projections, As's p orbital along the axis of Vzz holds 1.34 electrons, and the two across it 1.32 each on average. These counts move charge from anions to cations, so they compare only between sites with like neighbours, and to about 0.03 electron. In our tests an imbalance of under 0.2 electron followed the gradient poorly.", "At Ba1, Ba2, Sr and N, a coarser mesh of k-points may change the gradient by up to a quarter, or by 0.04 × 10²¹ V/m² where it is small.", "The gradients are those of the magnetic state, whose order, uneven filling of the orbitals or slight distortion can give a site a gradient or an asymmetry that the structure's symmetry forbids. Where it makes a site's atoms differ, the largest is given. Vzz runs from +1.47 to +2.15 at Ba1. An NQR line leaves out the hyperfine field of that order, which would split it.", "Where the asymmetry is near 1, Vzz's sign and axis say little.", "The remaining notes are on the crystal's structure and ground state.", "The magnetic order is undecided, since the lowest states are too close to rank with confidence. Only some starts reach its moments, and DFT often gives such a metal moments that the real one lacks, so this one's may not be real."]}, "run_times": {"this_property": ["r²SCAN+rVV10 single point with electric field gradients, 2 runs (28 atoms, spin-polarised): 85 s (72 k-points) and 92 s (128 k-points) on 16 vCPUs (AMD EPYC).", "r²SCAN+rVV10 single point (28 atoms, 128 k-points, spin-polarised): 2.9 min on 16 vCPUs (AMD EPYC).", "Together these used 94 vCPU-minutes."]}}